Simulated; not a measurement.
{"series": "O between two crystals of Al3Nb(112)", "what_changes": "its amount", "about": "These values are gathered from the members' own records, and the series may have further members that aren't given here. A pair of members is compared in the methods that have both. The methods disagree on it if two put it in opposite orders, each by more than any stated margin, and it's otherwise too close to tell if one is within that margin. Signs are counted likewise. A percentage is null where the mean size is within the margin. Agreement between methods doesn't show that they're right.", "quantities": [{"quantity": "the specific resistance at 300 K, in fΩ m²", "methods_and_checks": ["Landauer transmission at zero bias between perfect leads, by plane-wave DFT, with every method on one structure. The value is 1/G − (1/G₁ + 1/G₂)/2, where G₁ and G₂ are the ballistic conductances of the two leads alone. A join with foreign atoms is in the lowest form that was found with the conductors' faces free to rearrange, and not as a process would leave it. Leads of one conductor are aligned or twinned, so their clean join has no ordinary grain boundary and little or no resistance, whereas two conductors' has its own. Its values can differ twofold between nearly tied forms, or between repeats. This method missed its lab check. On sharp joins of 27 pairs of elemental metals, the main method differed from the resistances measured in cold, mostly sputtered multilayers by a factor of 1.8 on average, with 16 too high, and several off by over threefold. A magnet counted by a quarter of the sum of its two spins' resistances. Without the 4 pairs that mix most in those samples the mean factor was 1.6. Where two pairs' measurements differ by over 75%, it ordered them rightly 83% of the time. Through a layer of h-BN it was many orders of magnitude under the one measurement, whose transferred sheet may not have been in clean contact. We found no usable measurement for a conducting liner, a residue or a compound's join."], "members": [{"member": "about 3 O atoms per nm²", "note": "It has 2.4 per nm². From the bottom up, the repeat's layers of atoms around the O are 9 Al + 3 Nb / 9 Al + 3 Nb / 1 O / 1 O / 9 Al + 3 Nb / 9 Al + 3 Nb, with 2.3, 0.9, 0.6, 0.9 and 2.3 Å between their mean heights. The plane there that the fewest bonds between the leads' atoms cross has 78% as many as in the lower crystal, counting a bond as fading from 2.79 to 3.12 Å. In r²SCAN, PBEsol and LAK: a crystal has few channels. Other forms, in r²SCAN: 4.98 (0.01 J/m² higher) and 3.81 (0.02 J/m² higher).", "r²SCAN": 7.1, "PBEsol": 6.14, "LAK": 8.05}, {"member": "about 7.5 O atoms per nm²", "note": "It has 7.3 per nm². From the bottom up, the repeat's layers of atoms around the O are 9 Al + 3 Nb / 9 Al + 3 Nb / 1 O / 9 Al + 5 O + 3 Nb (over 1.0 Å) / 9 Al + 3 Nb, with 2.3, 0.8, 1.6 and 2.5 Å between their mean heights. The plane there that the fewest bonds between the leads' atoms cross has 42% as many as in the lower crystal, counting a bond as fading from 2.79 to 3.12 Å. r²SCAN's resistance is with spin, and with moments of up to 0.5 μB at or near the join. Without spin the same structure has 14.3 fΩ m² (22% more). PBEsol and LDA lost those moments, which may be an artefact of r²SCAN, so the value without spin is the one to compare across methods. In r²SCAN, PBEsol and LDA: a crystal has few channels. In PBEsol and LDA: some or all of the moments that the run started with faded. The largest moment between the leads is 0.5 μB in r²SCAN, 0.1 μB in PBEsol and 0.0 μB in LDA. Other forms, in r²SCAN: 11.6 (0.02 J/m² higher, and with no moments) and 18.5 (0.03 J/m² higher, and with no moments).", "r²SCAN": 11.7, "PBEsol": 11.0, "LDA": 11.1}], "agreement": {"margin": 0.02, "all methods": {"on_each_member's_sign": {"agree": 2, "disagree": 0}, "on_each_pair's_order": {"agree": 1, "disagree": 0}}, "PBEsol against r²SCAN": {"on_each_member's_sign": {"agree": 2, "disagree": 0}, "on_each_pair's_order": {"agree": 1, "disagree": 0}, "mean_difference": -0.83, "mean_absolute_difference_as_percent_of_the_mean_size": 8.8, "mean_absolute_difference_in_changes_between_members_as_percent_of_their_mean_size": 5.7}}}, {"quantity": "the least work of separation that was found, with the foreign atoms free to take either face, in J/m²", "methods_and_checks": ["Plane-wave DFT, at 0 K, with the other methods as single points. A join with foreign atoms is in the lowest form that was found with the conductors' faces free to rearrange, and not as a process would leave it. Leads of one conductor are aligned or twinned, so their clean join has no ordinary grain boundary and little or no resistance, whereas two conductors' has its own. Its values can differ twofold between nearly tied forms, or between repeats. The work of separation is the least that was found for a cut at the join, with the foreign atoms free to take any place on either face, so a fast crack may need more. The leads' atoms only relax after each such move, though that can rebuild a face. None comes from or goes to the bulk on parting, so the faces keep any vacancies of the join. Works of adhesion missed our lab check, on 12 similar pairs, nearly all with Cu. Clean cells at 0 K differed from the measurements, most of which were made hot, by 99% of their size on average (10 too high)."], "members": [{"member": "about 3 O atoms per nm²", "note": "It has 2.4 per nm². From the bottom up, the repeat's layers of atoms around the O are 9 Al + 3 Nb / 9 Al + 3 Nb / 1 O / 1 O / 9 Al + 3 Nb / 9 Al + 3 Nb, with 2.3, 0.9, 0.6, 0.9 and 2.3 Å between their mean heights. The plane there that the fewest bonds between the leads' atoms cross has 78% as many as in the lower crystal, counting a bond as fading from 2.79 to 3.12 Å.", "r²SCAN": 2.74, "PBEsol": 2.88, "RPBE": 2.22}, {"member": "about 7.5 O atoms per nm²", "note": "It has 7.3 per nm². From the bottom up, the repeat's layers of atoms around the O are 9 Al + 3 Nb / 9 Al + 3 Nb / 1 O / 9 Al + 5 O + 3 Nb (over 1.0 Å) / 9 Al + 3 Nb, with 2.3, 0.8, 1.6 and 2.5 Å between their mean heights. The plane there that the fewest bonds between the leads' atoms cross has 42% as many as in the lower crystal, counting a bond as fading from 2.79 to 3.12 Å.", "r²SCAN": 1.84, "PBEsol": 2.0, "RPBE": 1.34}], "agreement": {"margin": 0.05, "all methods": {"on_each_member's_sign": {"agree": 2, "disagree": 0}, "on_each_pair's_order": {"agree": 1, "disagree": 0}}, "PBEsol against r²SCAN": {"on_each_member's_sign": {"agree": 2, "disagree": 0}, "on_each_pair's_order": {"agree": 1, "disagree": 0}, "mean_difference": 0.15, "mean_absolute_difference_as_percent_of_the_mean_size": 6.6, "mean_absolute_difference_in_changes_between_members_as_percent_of_their_mean_size": 2.2}, "RPBE against r²SCAN": {"on_each_member's_sign": {"agree": 2, "disagree": 0}, "on_each_pair's_order": {"agree": 1, "disagree": 0}, "mean_difference": -0.51, "mean_absolute_difference_as_percent_of_the_mean_size": 22.3, "mean_absolute_difference_in_changes_between_members_as_percent_of_their_mean_size": 2.2}}}]}